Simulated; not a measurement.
{"formula": "CaPd6Cu6", "space_group": "Immm", "property": "plasma frequency and Fermi velocity", "method": {"name": "r²SCAN", "program": "The DFT code and BoltzTraP2 26.3.1", "known_error": "In our tests on 28 metals, its plasma frequencies missed the measured ones by 13% in the median and were mostly too high, most of all in the magnets Fe and FeSn, at 1.7 and 2.6 times the measured."}, "notes": ["BoltzTraP2 interpolated the bands from 1408 irreducible k-points. The sums over the Fermi surface are at 300 K, without spin–orbit coupling. The plasma frequency is Drude's, unscreened. All electrons are taken to have one mean free path λ, which isn't calculated. Correlations that make electrons heavier are left out."], "structure": {"cell": {"a": 4.917, "b": 8.582, "c": 8.776}, "sites": [["Ca", "2a", 0, 0, 0], ["Pd", "4g", 0, 0.345, 0], ["Pd", "4h", 0, 0.3067, 0.5], ["Pd", "4i", 0, 0, 0.3486], ["Cu", "4j", 0.5, 0, 0.2354], ["Cu", "8k", 0.25, 0.25, 0.25]], "relaxed_in": "r²SCAN", "starting_structure": "a calculated one from the Alexandria database"}, "values": {"plasma_frequency_eV": 4.17, "rms_fermi_velocity_1e5_m_per_s": 5.72, "resistivity_times_mean_free_path_1e-16_ohm_m2": 17.6, "lowest_plasma_frequency_eV": 4.1, "highest_plasma_frequency_eV": 4.3, "resistivity_times_mean_free_path_along_best_axis_1e-16_ohm_m2": 16.7, "resistivity_times_mean_free_path_along_worst_axis_1e-16_ohm_m2": 18.5}, "ground_state": {"method": "r²SCAN", "program": "dft", "energy_above_hull_meV_per_atom": 0, "magnetic_order": "none"}, "notes_on_the_results": {"notes": ["The plasma frequency is 4.30 eV along a, 4.10 along c and 4.10 along b, with a root mean square of 4.17. On their own k-mesh, these sums have 0.29 states per eV and atom at the Fermi level.", "The resistivity times λ is 16.7 × 10⁻¹⁶ Ω m² along a, 17.5 along b and 18.5 along c, with a harmonic mean of 17.6."]}, "run_times": {"this_property": ["r²SCAN single point with band energies, 9 runs (13 atoms, 256 k-points): from 13 s (bands at 72 k-points) to 40 s (bands at 463 k-points) on 16 vCPUs (AMD EPYC), summing to 4.5 min.", "BoltzTraP2, band interpolation and Boltzmann transport, 4 runs (13 atoms): from 6 s (6 bands, 72 irreducible k-points) to 19 s (6 bands, 1,408 irreducible k-points) on 4 vCPUs (AMD EPYC), summing to 41 s.", "Together these used 74 vCPU-minutes."]}}